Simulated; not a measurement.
{"formula": "LiBiCdF6", "space_group": "P-31c", "property": "refractive index and optical absorption", "method": {"name": "r²SCAN with spin–orbit coupling, by independent particles, with the shift that would give HSE06's gap without the coupling, and without excitons, local fields or phonons", "program": "dft", "known_error": "In our tests it missed 15 measured gaps of compounds of Tl, Pb or Bi by 0.4 eV on average, mostly too low, and eight refractive indices were 4% too high."}, "notes": ["Each transition is smeared by 0.1 eV, which limits how well an onset is placed.", "The remaining notes are on the crystal's structure and ground state.", "Without spin–orbit coupling, the gap in r²SCAN of a compound of Pb, Bi or Po can be far wider than the real one, as it is in PbTe and Bi₂Te₃.", "With spin–orbit coupling a gap in r²SCAN is usually too narrow, so it needn't be nearer the real one than the gap without."], "values": {"refractive_index_at_long_wavelengths": 1.65, "electronic_permittivity": 2.74, "refractive_index_at_589_nm": 1.68, "birefringence_at_long_wavelengths": 0.002, "birefringence_at_589_nm": 0.002, "abbe_number": 34, "onset_of_direct_absorption_at_1_per_μm_eV": 5.25, "onset_above_band_gap_eV": 0.19, "onset_of_direct_absorption_at_10_per_μm_eV": 5.37, "direct_absorption_at_589_nm_per_μm": 0, "efficiency_of_an_ideal_solar_cell_0.5_μm_thick_by_direct_absorption_percent": 0.0}, "structure": {"cell": {"a": 5.427, "c": 9.961}, "sites": [["Li", "2c", "1/3", "2/3", 0.25], ["Bi", "2b", 0, 0, 0], ["Cd", "2d", "2/3", "1/3", 0.25], ["F", "12i", 0.0255, 0.3533, 0.1338]], "relaxed_in": "r²SCAN", "starting_structure": "a calculated one from the Alexandria database"}, "ground_state": {"method": "r²SCAN", "program": "dft", "energy_above_hull_meV_per_atom": 58, "magnetic_order": "none"}, "notes_on_the_results": {"notes": ["Every transition is moved up by 0.97 eV, which without the coupling would make the least direct gap 5.95 eV, as in HSE06. The coupling narrows r²SCAN's least direct gap by 0.70 eV, to 4.27 eV, which the shift makes 5.25 eV. It narrows r²SCAN's band gap by 0.55 eV, and the same change turns the 5.60 eV in HSE06 into 5.05 eV.", "All polarisations reach 1 per μm together, at 5.25 eV.", "Up to 12 eV, the mean ε₂, smoothed by 0.1 eV, has 5 peaks, of which the lowest in energy and the most prominent are 2.7 at 5.7 eV, 2.4 at 7.1 eV, 3.3 at 8.2 eV and 2.5 at 9.4 eV.", "Without the coupling, by the same functional and shift, absorption would reach 1 per μm at 5.95 eV, which is 0.35 eV above its band gap of 5.60 eV; the spread between polarisations would be 0.11 eV; the index at 589 nm would be 1.65; the Abbe number would be 41.8; a film's efficiency would be 0.0%."]}, "run_times": {"this_property": ["r²SCAN single point (18 atoms, 48 k-points): 14 s on 4 vCPUs (Intel Xeon).", "HSE06 single point with band energies (18 atoms, 32 k-points, bands at 2 k-points): 37 s on 16 vCPUs (Intel Xeon).", "r²SCAN+SOC single point with band energies (18 atoms, 48 k-points, with a search for the band edges over many further k-points): 20 s on 16 vCPUs (Intel Xeon).", "r²SCAN+SOC single point with independent-particle optics (18 atoms, 75 k-points, 4,800-point k-mesh for the optics, 270 bands): 22 min on 16 vCPUs (Intel Xeon).", "r²SCAN single point with independent-particle optics (18 atoms, 75 k-points, 4,800-point k-mesh for the optics, 135 bands): 1.8 min on 16 vCPUs (Intel Xeon).", "r²SCAN single point with independent-particle optics (18 atoms, 75 k-points, 135 bands, k·p interpolation between the k-points): 49 s on 4 vCPUs (Intel Xeon).", "Together these used 6.7 vCPU-hours."]}}